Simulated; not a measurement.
{"formula": "Cu3PO4", "space_group": "P-3m1", "property": "Seebeck coefficient against doping and temperature", "of": {"carriers": "holes"}, "method": {"name": "Boltzmann equation at a constant relaxation time, on HSE06's bands with spin–orbit coupling, as our own script fitted them to its levels and r²SCAN's", "program": "The DFT code and BoltzTraP2 26.3.1", "known_error": "In our tests on 16 doped crystals with gaps under 1 eV in r²SCAN, it missed 66 measured coefficients by 20 μV/K in the median, and nine in ten by under 70."}, "notes": ["BoltzTraP2 interpolated the bands from 157 k-points that symmetry leaves distinct, and misses further points near the edges by about 1 meV.", "Each mass is that of one parabolic band with as many holes and the same conductivity or Seebeck coefficient.", "The values without an axis are for grains of all orientations side by side.", "While one sign of carrier conducts, the coefficient depends on how the relaxation time changes with energy, and not on its length. The second set of values has scattering in proportion to the density of states, which in doped crystals missed measurements by more, nearly always falling short, and sometimes had the wrong sign.", "Doping only moves the Fermi level in the static crystal's bands, which is crude at 10²¹ per cm³. Phonon drag and polarons are left out, and whether the crystal can be so doped or so heated isn't calculated.", "The remaining notes are on the crystal's structure and ground state.", "r²SCAN binds monovalent Cu in oxides too weakly against divalent Cu and the metal, by about 0.1 eV for each Cu atom in our test against measurement. So it makes Cu₂O unstable against CuO and Cu, though the real one is stable.", "r²SCAN puts Cu's and Ag's filled d levels too high, so such a compound's gap is typically 0.8 to 1.5 eV too narrow, and can close."], "caution": "Some of these results are doubtful; see the notes after them.", "structure": {"cell": {"a": 6.308, "c": 5.272}, "sites": [["Cu", "6i", 0.1332, 0.8668, 0.2343], ["P", "2d", "1/3", "2/3", 0.8076], ["O", "2d", "1/3", "2/3", 0.0991], ["O", "6i", 0.2018, 0.7982, 0.6999]], "relaxed_in": "r²SCAN", "starting_structure": "a calculated one from the Open Quantum Materials Database"}, "values": {"net_doping_per_cm3": [1e+18, 1e+19, 1e+20, 1e+21], "seebeck_coefficient_microvolt_per_K": {"300 K": [758, 560, 363, 179], "600 K": [834, 636, 438, 242], "900 K": [862, 664, 466, 267]}, "seebeck_coefficient_with_scattering_by_density_of_states_microvolt_per_K": {"300 K": [690, 491, 296, 121], "600 K": [800, 602, 405, 217], "900 K": [852, 654, 456, 262]}, "seebeck_coefficient_by_axis_microvolt_per_K": {"a": {"300 K": [759, 560, 364, 180], "600 K": [835, 637, 439, 243], "900 K": [863, 665, 467, 268]}, "c": {"300 K": [743, 545, 348, 161], "600 K": [810, 612, 414, 217], "900 K": [841, 643, 444, 246]}}, "conductivity_over_relaxation_time_1e18_per_ohm_m_s": {"300 K": [0.0082, 0.081, 0.81, 7.3], "600 K": [0.006, 0.06, 0.59, 5.6], "900 K": [0.0048, 0.048, 0.48, 4.7]}, "conductivity_over_relaxation_time_by_axis_1e18_per_ohm_m_s": {"a": {"300 K": [0.012, 0.12, 1.1, 10], "600 K": [0.0085, 0.085, 0.84, 8.1], "900 K": [0.0069, 0.069, 0.69, 6.7]}, "c": {"300 K": [0.0014, 0.014, 0.14, 1.2], "600 K": [0.0009, 0.009, 0.089, 0.82], "900 K": [0.00065, 0.0065, 0.065, 0.61]}}, "fermi_level_below_the_valence_band_top_eV": {"300 K": [-0.17, -0.11, -0.05, 0.02], "600 K": [-0.39, -0.27, -0.15, -0.03], "900 K": [-0.64, -0.46, -0.28, -0.09]}, "conductivity_mass_in_electron_masses": {"300 K": [3.5, 3.5, 3.5, 3.9], "600 K": [4.7, 4.7, 4.8, 5.0], "900 K": [5.8, 5.8, 5.8, 6.1]}, "seebeck_mass_in_electron_masses": {"300 K": [7.7, 7.8, 7.8, 8.0], "600 K": [7.0, 7.0, 7.0, 6.8], "900 K": [5.8, 5.8, 5.8, 5.6]}, "highest_power_factor_over_relaxation_time_1e10_W_per_m_K2_s": {"300 K": 23, "600 K": 33, "900 K": 33}, "doping_at_that_power_factor_per_cm3": {"300 K": 1e+21, "600 K": 1e+21, "900 K": 1e+21}, "seebeck_coefficient_at_that_power_factor_microvolt_per_K": {"300 K": 179, "600 K": 242, "900 K": 267}, "gap_of_these_bands_eV": 1.96}, "ground_state": {"method": "r²SCAN", "program": "dft", "energy_above_hull_meV_per_atom": 98, "magnetic_order": "none"}, "notes_on_the_results": {"notes": ["The bands are r²SCAN's, corrected by a fit to HSE06's own levels at 40 k-points. Near the edges the fit misses a point that is left out of it by about 3 meV, on average.", "The bands have a gap of 1.96 eV, against a gap of 0.72 eV in r²SCAN with spin–orbit coupling.", "Within 0.3 eV of their top, the valence bands have maxima at M (3 valleys), at M (3 valleys, 0.07 eV lower) and at H (2 valleys, 0.29 eV lower). Valleys with a barrier of under 15 meV between them count as one.", "The highest power factor is sought among the dopings of 10¹⁷ to 10²¹ per cm³ that give the coefficient the carriers' own sign, and leave the Fermi level within 0.5 eV of the gap. At 300, 600 and 900 K it is still rising at one of those limits."]}, "run_times": {"this_property": ["r²SCAN+SOC single point with band energies, 7 runs (16 atoms, 150 k-points): from 17 s (bands at 6 k-points) to 35 s (bands at 63 k-points) on 16 vCPUs (AMD EPYC), summing to 2.8 min.", "Gaussian-process model of a hybrid's correction to the bands, 3 runs: 1 to 2 s each on 4 vCPUs (Intel Xeon), summing to 5 s.", "HSE06+SOC single point with band energies, 4 runs (16 atoms, 36 k-points, light settings): from 86 s (bands at 6 k-points) to 94 s (bands at 9 k-points) on 32 vCPUs (AMD EPYC), summing to 6.0 min.", "BoltzTraP2, band interpolation and Boltzmann transport (16 atoms, 8 bands, 157 irreducible k-points): 5 s on 4 vCPUs (Intel Xeon).", "BoltzTraP2, band interpolation and search for valleys (16 atoms, 8 bands, 157 irreducible k-points): 2 s on 4 vCPUs (Intel Xeon).", "Together these used 4.0 vCPU-hours."]}}